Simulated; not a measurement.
{"formula": "Ag3(SeO4)F", "space_group": "P-43m", "property": "second-order optical susceptibility", "method": {"name": "r²SCAN perturbation theory to third order, for the electrons at low frequency with the ions held", "program": "The DFT code, with our own scripts for the figures over directions", "known_error": "In our tests on CdTe, ZnGeP₂, GaAs and ZnO, whose gaps in r²SCAN are under 1.5 eV, the largest entries were 1.2, 1.2, 1.35 and 3.2 times those measured with infrared light (ZnO's by Zu et al., arXiv:2304.14532), and a smaller entry was far rougher."}, "notes": ["The response has local fields but no excitons, and keeps r²SCAN's own gap, which is about 0.7 eV on its k-mesh, though a mesh can miss the band edges.", "d is half of χ⁽²⁾, in Voigt's notation with x, y and z along a, b and c. Symmetry, and Kleinman's at low frequency, gives the entries that aren't listed, and all change sign in the inverted crystal.", "A powder's d is Kurtz and Perry's root mean square over orientations, which ignores phase matching. The largest d is a size, without its sign.", "Miller's ratio is the powder's d over the cube of the mean linear susceptibility.", "A direction in square brackets is a lattice vector's.", "The remaining notes are on the crystal's structure and ground state.", "r²SCAN puts Cu's and Ag's filled d levels too high, so such a compound's gap is typically 0.8 to 1.5 eV too narrow, and can close."], "values": {"powder_d_pm_per_V": 7.78, "largest_d_with_pump_and_harmonic_polarised_alike_pm_per_V": 10.6, "light_polarised_for_that_d": "along [111]", "d_pm_per_V": {"d14": -9.21}, "refractive_index": 1.998, "miller_ratio_pm_per_V": 0.29}, "structure": {"cell": {"a": 5.101}, "sites": [["Ag", "3c", 0, 0.5, 0.5], ["Se", "1a", 0, 0, 0], ["O", "4e", 0.1874, 0.1874, 0.1874], ["F", "1b", 0.5, 0.5, 0.5]], "relaxed_in": "r²SCAN", "starting_structure": "a calculated one, made by putting other elements into a structure from the Materials Project or the Crystallography Open Database and relaxing it with the learned potential PET-OMat"}, "ground_state": {"method": "r²SCAN", "program": "dft", "energy_above_hull_meV_per_atom": 18, "magnetic_order": "none"}, "run_times": {"this_property": ["r²SCAN DFPT Raman tensors and χ⁽²⁾ with their ground state (9 atoms, 5×5×5 k-mesh, further k-points of its own for the field's response): 62 s on 16 vCPUs (AMD EPYC)."]}}